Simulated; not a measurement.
{"formula": "Na2MnSnSe4", "space_group": "I-4", "property": "effective masses", "method": {"name": "r²SCAN+rVV10 without spin–orbit coupling or phonons, as the bare bands' conductivity masses, averaged over each edge's carriers at 300 K", "program": "The DFT code and BoltzTraP2 26.3.1", "known_error": "We have no test on magnets or on bands as narrow as its holes', whose masses depend strongly on the functional, and whose real carriers often hop as small polarons."}, "notes": ["A carrier's mass is the harmonic mean over directions.", "The distance to the next band is the least at one k-point, among the states within 0.1 eV of the edge.", "Spin–orbit coupling on its heavy atoms can change the masses markedly.", "The moments are held in their order, which a real crystal may have lost at 300 K. Another order, even of nearly the same energy, can halve or double a heavy mass.", "The remaining notes are on the crystal's structure and ground state.", "Without a U, the gap in r²SCAN+rVV10 of a compound with moments on an open d shell can be several times too narrow.", "r²SCAN+rVV10 can choose the wrong magnetic order, or give one to a crystal that really has none."], "values": {"electron_mass_mₑ": 0.53, "electron_masses_by_direction_mₑ": {"in the ab plane": 0.41, "along c": 1.3}, "electron_density_of_states_mass_mₑ": 0.51, "effective_density_of_conduction_states_at_300_K_per_cm3": 9e+18, "distance_to_the_next_conduction_band_of_its_spin_eV": 0.14, "hole_mass_mₑ": 4.6, "hole_masses_by_direction_mₑ": {"in the ab plane": 5.8, "along c": 3.2}, "hole_density_of_states_mass_mₑ": 6.8, "effective_density_of_valence_states_at_300_K_per_cm3": 4.5e+20, "distance_to_the_next_valence_band_of_its_spin_eV": 0.41}, "structure": {"cell": {"a": 6.863, "c": 9.539}, "sites": [["Na", "2a", 0, 0, 0], ["Na", "2c", 0, 0.5, 0.25], ["Mn", "2b", 0, 0, 0.5], ["Sn", "2d", 0, 0.5, 0.75], ["Se", "8g", 0.2059, 0.258, 0.6144]], "relaxed_in": "r²SCAN+rVV10", "starting_structure": "a calculated one from the Open Quantum Materials Database"}, "ground_state": {"method": "r²SCAN+rVV10", "program": "dft", "energy_above_hull_meV_per_atom": 36, "magnetic_order": "antiferromagnetic"}, "notes_on_the_results": {"notes": ["The magnetic cell is twice as large as the crystal's primitive cell. That folds the bands, so the next band can be the same one, brought from another wavevector."]}, "run_times": {"this_property": ["r²SCAN+rVV10 single point with band energies, 6 runs (16 atoms, 96 k-points, spin-polarised): from 26 s (bands at 22 k-points) to 2.6 min (bands at 320 k-points) on 16 vCPUs (Intel Xeon), summing to 8.7 min.", "BoltzTraP2, band interpolation and Boltzmann transport (16 atoms, 6 bands, 236 irreducible k-points): 5 s on 4 vCPUs (Intel Xeon).", "Together these used 2.3 vCPU-hours."]}}